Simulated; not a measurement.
{"formula": "Hf4VN4", "space_group": "I4/m", "property": "electric field gradients and quadrupole couplings", "method": {"name": "r²SCAN", "program": "dft", "known_error": "In our tests on 74 crystals, none a known magnet or with a U, 83 quadrupole couplings lay typically 10% from the measured ones, but small ones can be far off, and in four salts with nearly degenerate d orbitals Fe's Mössbauer splittings were mostly 1.6 to 3 times too large."}, "notes": ["The gradients are for atoms at rest. Vzz is the tensor's principal value of largest size. A coupling is the size of eQVzz/h, for the isotope's tabulated quadrupole moment Q (Stone, IAEA, INDC(NDS)-0833, 2021).", "Spin–orbit coupling is left out, which can move the gradients at and beside Hf. In our tests it moved some heavy elements' by next to nothing, and Bi's in Bi₂Se₃ by over half.", "The gradients are those of the magnetic state, whose order, uneven filling of the orbitals or slight distortion can give a site a gradient or an asymmetry that the structure's symmetry forbids. Where it makes a site's atoms differ, the largest is given. An NQR line leaves out the hyperfine field of that order, which would split it.", "The remaining notes are on the crystal's structure and ground state.", "A non-collinear magnetic order, of which none was calculated, may be lower.", "r²SCAN can give a metal moments that are too large, or that the real one lacks, and can choose the wrong order."], "caution": "Some of these results are doubtful; see the notes after them.", "values": {"sites": {"Hf": {"Vzz_1e21_V_per_m2": -6.44, "asymmetry": 0.21, "isotope": "177Hf", "quadrupole_coupling_size_MHz": 525, "highest_NQR_line_MHz": 112}, "V": {"Vzz_1e21_V_per_m2": -3.11, "asymmetry": 0.0, "Vzz_axis": "along c", "isotope": "51V", "quadrupole_coupling_size_MHz": 3.91, "highest_NQR_line_MHz": 0.838}, "N": {"Vzz_1e21_V_per_m2": 0.81, "asymmetry": 0.84, "isotope": "14N", "quadrupole_coupling_size_MHz": 0.402, "highest_NQR_line_MHz": 0.386}}}, "structure": {"cell": {"a": 6.986, "c": 4.528}, "sites": [["Hf", "8h", 0.1977, 0.3941, 0], ["V", "2a", 0, 0, 0], ["N", "8h", 0.0981, 0.7003, 0]], "relaxed_in": "r²SCAN", "starting_structure": "a guess, made by putting other elements into a known structure and scaling its cell"}, "ground_state": {"method": "r²SCAN", "program": "dft", "energy_above_hull_meV_per_atom": 114, "magnetic_order": "ferromagnetic"}, "notes_on_the_results": {"notes": ["By Löwdin's projections, V's d orbitals hold 3.84 electrons, and dxy + dx²−y² − (dxz + dyz)/2 − dz² is −0.42, with z along the axis of Vzz. These counts move charge from anions to cations, so they compare only between sites with like neighbours, and to about 0.03 electron. A positive imbalance makes Vzz more positive, but uneven p orbitals, which aren't counted, often outweigh it.", "At Hf and N, a coarser mesh of k-points may change the gradient by up to a quarter, or by 0.04 × 10²¹ V/m² where it is small.", "Where the asymmetry is near 1, Vzz's sign and axis say little."]}, "run_times": {"this_property": ["r²SCAN single point with electric field gradients, 2 runs (9 atoms, spin-polarised): 80 s (2,048 k-points) and 2.2 min (4,000 k-points) on 16 vCPUs (AMD EPYC).", "r²SCAN single point (9 atoms, 864 k-points, spin-polarised): 38 s on 16 vCPUs (AMD EPYC).", "Together these used 67 vCPU-minutes."]}}